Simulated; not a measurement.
{"formula": "Nb6FeAl", "space_group": "Pm-3", "property": "magnetic ground state among collinear orders", "method": {"name": "r²SCAN", "program": "dft", "known_error": "On metals of V to Ni other than oxides and halides in our tests, it told rightly whether a magnet has a net moment or is an antiferromagnet in 82 of 96, made strong magnets' net moments 14% too large on average, and gave moments to 13 of 22 that have no magnetic order. Its competing phases and elements may have used any of our builds. Put on one zero, their energies agreed within 0.13 meV per atom in nine of ten, but about one magnetic run in fifty ended in another state."}, "notes": ["The moments are spins alone, and a site's is that within a sphere whose radius is about 0.4 of its atom's shortest bond.", "r²SCAN puts the magnetic metals Cr, Fe and Co too low in energy beside many of their compounds, so one that has been made can seem unstable, most of all where that element is among its competing phases.", "Plain r²SCAN's moments in the antiferromagnetic metals that we tested were about right where the measured ones are large, but 1 to 2 μB too high where those are about 2 μB or less. Plain r²SCAN also gives moments, small or large, to many metals that have no magnetic order."], "caution": "Some of these results are doubtful; see the notes after them.", "structure": {"cell": {"a": 5.14}, "sites": [["Nb", "6f", 0.2437, 0, 0.5], ["Fe", "1a", 0, 0, 0], ["Al", "1b", 0.5, 0.5, 0.5]], "relaxed_in": "r²SCAN", "starting_structure": "a calculated one from the Alexandria database"}, "values": {"magnetic_order": "antiferromagnetic", "kind_of_order_is_decided_in_this_method": true, "net_moment_μB_per_formula_unit": 0.0, "site_moments_μB": {"Fe": [2.44, -2.44]}, "list_of_orders": [{"order": "the ground state's order (spins opposed in all of the Fe–Fe pairs at 5.14 Å)", "energy_meV_per_magnetic_atom": -70}, {"order": "spins opposed in 2/3 of the Fe–Fe pairs at 5.14 Å", "energy_meV_per_magnetic_atom": -40}, {"order": "spins opposed in 1/3 of the Fe–Fe pairs at 5.14 Å", "energy_meV_per_magnetic_atom": -9.2}, {"order": "parallel spins on Fe", "energy_meV_per_magnetic_atom": 0}]}, "ground_state": {"method": "r²SCAN", "program": "dft", "energy_above_hull_meV_per_atom": 27}, "notes_on_the_results": {"notes": ["By their coarse meshes of k-points, the list's energies can be several meV off.", "Spins are opposed in all of the Fe–Fe pairs at 5.14 Å and in none at 7.27 Å. The spins form alternating (111) layers, 3.0 Å apart.", "This is the lowest state found from eight collinear starts. The list's distances and energies, per Fe, are from rougher runs with fewer k-points, on the structure relaxed from parallel spins. With the two compared states relaxed and with the full k-points, this state lies 72 meV per Fe below the state whose large Fe spins are parallel. The list leaves out the state without moments, which lies at +217."]}}